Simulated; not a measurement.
{"material": "amorphous Zn₇₀Sn₁₈In₁₂ oxide", "family": "amorphous oxide semiconductors", "design": {"base": "Zn", "second": "Sn", "second_percent": 18, "third": "In", "third_percent": 12, "fourth": null, "fourth_percent": 0}, "nominal_atomic_percent": {"In": 5.36, "O": 55.36, "Sn": 8.04, "Zn": 31.25}, "method": "One cell of this glass, which learned potentials quenched from the melt and DFT then relaxed. One cell's values scatter about the glass's. Springs kept the hot anions from pairing. So fast a quench leaves more disorder than a real glass has, and the composition may really crystallise or unmix. VASP then calculated the cells in r²SCAN+rVV10 at one k-point, without spin. A cell counts as relaxed if no force is over 0.15 eV/Å. A learned potential proposes how the ions follow a strain or a field, and directions in which it slides are pinned. That can leave one cell's modulus a fifth too high. The moduli are Voigt's averages, an upper bound. Neighbours are counted within 1.32 times the cation's usual distance to its three nearest anions, and their means are over the cations. The mean bond length averages each kind of bond's median. The formation energy is from the elements' crystals and molecules, whose runs had their own cutoff and k-meshes, with no correction. The electrons' responses are plain r²SCAN's. ε∞ is from our DFT code, by perturbation theory on a 3×3×3 mesh, with the cells as VASP had relaxed them. The ions' part of κ is VASP's, with Born charges from a finite field at one k-point. The spectrum is VASP's, of independent electrons on a 3×3×3 mesh, with the empty bands raised by HSE06's shift. Tauc's line is fitted where α is 30,000 to 200,000 per cm, and no gap is given where it ends well below the cells' lowest transitions. The index is at 633 nm, from our DFT code's ε∞, with that spectrum's dispersion.", "check_against_measurements": {"summary": "Against measurements on dense films and bulk glasses of oxides and oxynitrides, this method's mean error, and its root-mean-square error in a change, were: density 1% low and 5% (45 cases); Young's modulus 18% low and 21% (29 cases); index 1% high and 3% (34 cases); dielectric constant κ 3% low and 37% (76 cases); Tauc gap 13% low and 23% (31 cases, and 1 with no value). Over amorphous materials of all sorts, they were 1% high and 2% for 50 bond lengths, and 1% high and 13% for 53 coordination numbers. No formation energy or thermal conductivity was compared. Those cases had ε∞ from VASP's finite field at one k-point, so the index and κ with our DFT code's ε∞ haven't been compared with measurements.", "properties": {"density": {"bar": "met", "least_change_taken_as_resolved": "12%"}, "Young's modulus": {"bar": "missed, with an error in a change of 21% (23% among films), against a bar of 11% and 64% for predicting no change", "least_change_taken_as_resolved": "26%"}, "refractive index": {"bar": "missed, with an error in a change of 4.1% among films, against a bar of 3.5% and 19% for predicting no change", "least_change_taken_as_resolved": "7%"}, "dielectric constant κ": {"bar": "missed, with an error in a change of 37% (45% among films), against a bar of 15% and 90% for predicting no change", "least_change_taken_as_resolved": "57%"}, "mean bond length": {"bar": "missed, with an error in a change of 2.7% among films, against a bar of 2% and 22% for predicting no change", "least_change_taken_as_resolved": "4%"}, "mean coordination number": {"bar": "missed, with an error in a change of 13% (15% among films), against a bar of 10% and 69% for predicting no change", "least_change_taken_as_resolved": "17%"}}}, "atoms_in_the_cell": {"In": 6, "O": 57, "Sn": 8, "Zn": 32}, "density_g_per_cm3": 6.0, "youngs_modulus_gpa": 101.489, "mean_coordination": 4.652, "mean_bond_length_angstrom": 2.032, "formation_energy_ev_per_atom": -1.625, "static_dielectric_constant": 14.221, "refractive_index": 2.149, "bulk_modulus_gpa": 112.887, "shear_modulus_gpa": 37.584, "electronic_dielectric_constant": 4.315, "hse06_gap_between_levels_at_gamma_ev": 2.329, "failures": [], "structure_from_the_learned_potential": {"cubic_cell_side_angstrom": 10.897, "positions_angstrom": {"In": [[1.721, 9.073, 1.118], [9.21, 6.816, 0.888], [5.679, 10.584, 8.207], [10.312, 3.493, 2.194], [1.83, 3.7, 4.583], [2.247, 4.884, 7.581]], "O": [[9.598, 0.985, 1.799], [2.003, 9.337, 5.832], [2.537, 7.747, 10.565], [7.643, 8.708, 4.446], [6.337, 1.134, 1.214], [4.928, 6.496, 9.861], [6.663, 3.529, 6.934], [0.623, 4.479, 6.237], [1.019, 4.724, 9.392], [2.483, 8.365, 2.921], [10.2, 10.751, 6.058], [2.448, 4.91, 0.72], [0.031, 7.199, 4.826], [1.241, 1.647, 9.569], [8.442, 4.599, 4.909], [5.589, 4.599, 1.683], [1.272, 0.287, 3.167], [6.525, 3.721, 10.076], [8.774, 4.809, 8.314], [0.938, 2.376, 1.105], [9.943, 8.12, 7.293], [3.668, 2.426, 0.657], [7.112, 6.896, 7.203], [8.166, 0.943, 4.283], [10.293, 5.007, 0.607], [3.89, 0.654, 8.251], [0.41, 7.338, 1.554], [0.12, 10.09, 0.356], [7.216, 1.087, 8.61], [10.49, 7.222, 9.89], [1.575, 1.702, 6.494], [9.315, 2.559, 9.994], [7.362, 9.92, 6.963], [4.785, 8.255, 4.832], [9.731, 10.699, 9.187], [7.824, 6.338, 2.424], [2.88, 5.497, 3.653], [6.133, 2.988, 4.22], [10.7, 2.521, 4.296], [5.15, 0.204, 5.545], [5.637, 9.631, 10.146], [0.396, 4.845, 3.378], [3.344, 3.568, 8.768], [5.891, 5.7, 4.702], [3.195, 2.713, 3.335], [4.201, 0.205, 2.824], [7.729, 6.885, 10.186], [2.327, 6.876, 7.424], [4.588, 8.76, 7.708], [2.99, 10.668, 0.545], [8.315, 8.762, 1.227], [9.033, 2.226, 7.02], [10.217, 9.568, 3.638], [1.557, 9.717, 8.567], [3.42, 3.804, 6.079], [8.258, 3.415, 2.312], [5.363, 8.573, 1.763]], "Sn": [[7.0, 4.687, 3.225], [2.239, 3.261, 10.392], [7.681, 3.025, 8.656], [10.236, 0.64, 4.053], [10.508, 1.092, 10.683], [2.616, 1.258, 2.022], [8.798, 0.253, 7.52], [1.115, 6.216, 10.859]], "Zn": [[3.283, 2.18, 7.334], [7.077, 8.127, 2.67], [9.7, 9.869, 1.781], [10.731, 8.997, 9.119], [4.223, 9.218, 3.237], [7.847, 2.653, 5.344], [10.034, 4.329, 9.681], [4.119, 6.575, 4.404], [0.869, 7.699, 6.535], [5.242, 4.025, 5.694], [5.64, 7.241, 8.324], [4.497, 7.816, 0.22], [5.649, 2.759, 0.566], [10.207, 5.382, 4.947], [8.871, 6.896, 8.465], [10.828, 2.665, 6.517], [1.305, 9.396, 4.074], [2.897, 8.282, 8.596], [3.698, 4.419, 2.181], [6.913, 10.442, 5.075], [4.83, 1.523, 4.128], [9.467, 8.572, 5.309], [3.922, 9.604, 6.027], [7.152, 8.696, 10.619], [7.711, 5.179, 6.606], [7.75, 1.53, 2.331], [1.247, 6.639, 3.246], [2.587, 0.181, 9.557], [6.304, 5.486, 10.728], [5.145, 10.596, 0.943], [1.235, 10.775, 6.911], [6.51, 7.574, 5.521]]}}, "structure_relaxed_by_dft": {"cubic_cell_side_angstrom": 10.871, "positions_angstrom": {"In": [[1.719, 9.05, 1.13], [9.18, 6.795, 0.883], [5.662, 10.55, 8.174], [10.283, 3.485, 2.184], [1.826, 3.689, 4.578], [2.252, 4.874, 7.568]], "O": [[9.576, 0.995, 1.795], [1.994, 9.32, 5.821], [2.519, 7.732, 10.535], [7.625, 8.7, 4.427], [6.346, 1.112, 1.171], [4.881, 6.462, 9.819], [6.645, 3.506, 6.915], [0.622, 4.47, 6.238], [1.03, 4.722, 9.37], [2.486, 8.329, 2.92], [10.184, 10.717, 6.037], [2.447, 4.899, 0.733], [0.038, 7.191, 4.827], [1.232, 1.646, 9.541], [8.424, 4.581, 4.898], [5.584, 4.598, 1.675], [1.277, 0.267, 3.148], [6.497, 3.702, 10.041], [8.747, 4.789, 8.29], [0.947, 2.371, 1.106], [9.911, 8.111, 7.28], [3.67, 2.407, 0.652], [7.107, 6.88, 7.182], [8.148, 0.936, 4.273], [10.27, 4.993, 0.604], [3.881, 0.648, 8.232], [0.398, 7.332, 1.556], [0.132, 10.072, 0.353], [7.194, 1.064, 8.59], [10.455, 7.201, 9.869], [1.581, 1.703, 6.45], [9.294, 2.554, 9.962], [7.341, 9.871, 6.943], [4.78, 8.259, 4.819], [9.7, 10.669, 9.173], [7.828, 6.334, 2.44], [2.87, 5.481, 3.665], [6.123, 2.994, 4.201], [10.68, 2.513, 4.285], [5.136, 0.232, 5.562], [5.587, 9.591, 10.106], [0.389, 4.829, 3.377], [3.346, 3.552, 8.754], [5.874, 5.705, 4.686], [3.191, 2.706, 3.333], [4.212, 0.214, 2.826], [7.694, 6.859, 10.166], [2.345, 6.861, 7.389], [4.583, 8.735, 7.674], [2.987, 10.637, 0.55], [8.286, 8.744, 1.207], [9.01, 2.206, 7.008], [10.188, 9.538, 3.619], [1.55, 9.693, 8.55], [3.414, 3.798, 6.066], [8.232, 3.409, 2.297], [5.348, 8.544, 1.746]], "Sn": [[6.989, 4.686, 3.22], [2.238, 3.254, 10.374], [7.661, 3.001, 8.635], [10.218, 0.633, 4.034], [10.478, 1.092, 10.661], [2.618, 1.254, 2.023], [8.778, 0.23, 7.5], [1.113, 6.201, 10.841]], "Zn": [[3.286, 2.172, 7.306], [7.055, 8.118, 2.661], [9.671, 9.84, 1.763], [10.705, 8.975, 9.116], [4.218, 9.207, 3.227], [7.827, 2.637, 5.335], [10.02, 4.32, 9.641], [4.096, 6.584, 4.401], [0.868, 7.691, 6.539], [5.232, 4.035, 5.684], [5.627, 7.212, 8.295], [4.483, 7.811, 0.19], [5.634, 2.752, 0.572], [10.184, 5.375, 4.952], [8.853, 6.877, 8.445], [10.797, 2.658, 6.502], [1.288, 9.345, 4.071], [2.901, 8.266, 8.573], [3.7, 4.429, 2.188], [6.882, 10.422, 5.056], [4.814, 1.542, 4.131], [9.441, 8.561, 5.302], [3.9, 9.598, 6.01], [7.12, 8.677, 10.584], [7.696, 5.163, 6.593], [7.71, 1.522, 2.342], [1.235, 6.617, 3.24], [2.583, 0.18, 9.539], [6.269, 5.466, 10.695], [5.129, 10.567, 0.935], [1.227, 10.759, 6.905], [6.498, 7.56, 5.503]]}}, "run_times": ["r²SCAN response to a field in our DFT code, 4 runs (101 to 103 atoms): 27 to 35 s each on one H100."]}